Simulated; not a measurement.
{"formula": "Ba2Ho(BO3)2Cl", "space_group": "P2_1/m", "property": "large polarons", "method": {"name": "r²SCAN, by Fröhlich's model and Feynman's solution of it, from the band masses, the Born charges and the vibrations at Γ", "program": "our DFT code", "known_error": "In our tests on six simple semiconductors and halides, the electrons' coupling lay within 20% of the value that follows from measurements in five (listed by Devreese, arXiv:cond-mat/0004497) and was half of it in CuCl (whose measured phonon we took from memory), and holes, edges of d or f bands and compounds of Pb, Bi or Po weren't tested; none of those tests used our PAW files with 4f in the core."}, "notes": ["With 4f held in the core, the band edges are those of the other electrons, and the real crystal may have a 4f level between them.", "Masses are in electron masses, at the polar phonons' energy from each band edge, and α is the Fröhlich coupling. The model leaves out short-range forces, which can trap a carrier whatever its α.", "Here k is in the reciprocal vectors of the cell that is given.", "The remaining notes are on the crystal's structure and ground state.", "Ho is calculated as trivalent, with its 4f electrons held in the core, so their moment and levels are left out. Its PAW file is pslibrary's, regenerated with an added f projector that was set by agreement with VASP.", "The gap in r²SCAN is usually too narrow, but the 4f levels that are left out, above all Pr's and Tb's, can really lie inside a wide gap, and make the real one narrower still."], "caution": "Some of these results are doubtful; see the notes after them.", "values": {"electron_frohlich_coupling": 4.28, "electron_polaron_binding_meV": 196, "electron_polaron_mass_m_e": 3.0, "hole_frohlich_coupling": 7.96, "hole_polaron_binding_meV": null, "hole_polaron_mass_m_e": null, "mean_longitudinal_polar_phonon_meV": 43}, "structure": {"cell": {"a": 6.412, "b": 5.297, "c": 11.283, "beta": 96.17}, "sites": [["Ba", "2e", 0.0915, 0.25, 0.205], ["Ba", "2e", 0.3433, 0.25, 0.5757], ["Ho", "2e", 0.3484, 0.25, 0.9138], ["B", "2e", 0.6232, 0.25, 0.2733], ["B", "2e", 0.7898, 0.25, 0.9278], ["O", "2e", 0.4761, 0.25, 0.3531], ["O", "2e", 0.9938, 0.25, 0.9075], ["O", "4f", 0.2921, 0.5272, 0.764], ["O", "4f", 0.3255, 0.5303, 0.0649], ["Cl", "2e", 0.8513, 0.25, 0.5869]], "relaxed_in": "r²SCAN", "starting_structure": "a measured one from the Crystallography Open Database"}, "ground_state": {"method": "r²SCAN", "program": "our DFT code", "energy_above_hull_meV_per_atom": 0, "magnetic_order_without_4f_moments": "none"}, "notes_on_the_results": {"notes": ["ε∞ is 3.12 and ε₀ is 11.1, and 1/ε∞ − 1/ε₀, as a mean over directions, is 0.230. The longitudinal polar modes that screen most lie between 14 and 159 meV. One mean stands for them only roughly.", "Electrons, at Γ: the conductivity mass is 1.0, and α uses ⟨√m⟩² = 0.97, over 2 bands. Summed over the polar modes, α is 4.28, and with a mean phonon of 43 meV the length √(ħ/2mω) is 9.6 Å. The polaron is bound by 196 meV, and its mass is 3.0. The bands' mixing, which is left out, would make the polaron heavier. By direction and band, the masses run from about 0.45 to 1.6 or more, so one mass stands for them only roughly.", "Holes, at the zone-boundary point k = (0.5, 0, 0): the conductivity mass is 2.9, and α uses ⟨√m⟩² = 3.2. Summed over the polar modes, α is 7.96, and with a mean phonon of 42 meV the length √(ħ/2mω) is 5.3 Å. The polaron is bound by 406 meV, and its mass is 180. With the band's anisotropy, the coupling is taken to add to the polaron's mass as α = 8.99 would in a round band. By direction and band, the masses run from about 1.9 to 9.1 or more, so one mass stands for them only roughly. The polaron's binding and mass count as no value, since so strongly coupled a carrier may well trap itself and hop, which a large polaron's model doesn't describe."]}, "run_times": {"this_property": ["Our DFT code, r²SCAN DFPT Γ-point phonons, permittivity and Born charges with their ground state (24 atoms, 24 k-points): 9.2 min on 16 vCPUs (AMD EPYC).", "Our DFT code, r²SCAN single point with band energies, 2 runs (24 atoms, 24 k-points, bands at 105 k-points): 20 to 31 s each on 16 vCPUs (AMD EPYC).", "Together these used 2.7 vCPU-hours."]}}